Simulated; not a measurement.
{"formula": "Er2CdS4", "space_group": "Fd-3m", "property": "refractive index and optical absorption", "method": {"name": "r²SCAN by independent particles, moved to HSE06's gap, without excitons, local fields, phonons or spin–orbit coupling", "program": "our DFT code"}, "notes": ["The 4f electrons of Er are held in the core, so every transition from or to them is missing, and the real crystal can absorb light below these onsets.", "The onsets share the error of HSE06's gap. In our tests on six semiconductors with 4f electrons in the core, HSE06's gap was narrower than the measured one, mostly an edge of absorption, by 0.35 eV on average and by up to 0.6.", "The remaining notes are on the crystal's structure and ground state.", "Er is calculated as trivalent, with its 4f electrons held in the core, so their moment and levels are left out. Its PAW file is pslibrary's, regenerated with an added f projector that was set by agreement with VASP.", "The gap in r²SCAN is typically 20 to 30% too narrow, by our tests."], "caution": "Some of these results are doubtful; see the notes after them.", "values": {"refractive_index_at_long_wavelengths": 2.33, "electronic_permittivity": 5.44, "refractive_index_at_589_nm": 2.5, "abbe_number": null, "onset_of_direct_absorption_at_1_per_μm_eV": 2.4, "onset_above_band_gap_eV": 0.3, "onset_of_direct_absorption_at_10_per_μm_eV": 3.9, "direct_absorption_at_589_nm_per_μm": 0.16, "efficiency_of_an_ideal_solar_cell_0.5_μm_thick_by_direct_absorption_percent": 12.4}, "structure": {"origin_choice": 2, "cell": {"a": 11.155}, "sites": [["Er", "16c", 0, 0, 0], ["Cd", "8b", 0.375, 0.375, 0.375], ["S", "32e", 0.2425, 0.2425, 0.2425]], "relaxed_in": "r²SCAN", "starting_structure": "a measured one from the Crystallography Open Database"}, "ground_state": {"method": "r²SCAN", "program": "our DFT code", "energy_above_hull_meV_per_atom": 0, "magnetic_order_without_4f_moments": "none"}, "notes_on_the_results": {"notes": ["Every transition is moved up by 0.53 eV, which makes the least direct gap 2.10 eV, as in HSE06. That is also its band gap.", "The transition across r²SCAN's least direct gap, at Γ, is allowed: its Kane energy 2|p|²/m is 1.26 eV, as a mean over polarisations. That is summed over the 3 transitions within about 0.03 eV of the lowest.", "Direct absorption that is under 1 per μm, but can still matter in a thick piece, begins at the least direct gap of 2.10 eV.", "Up to 9 eV, the mean ε₂, smoothed, has peaks of 9.7 at 4.7 eV and 9.4 at 8.0 eV.", "Light of 589 nm lies above the direct gap, so the index there is the real part of a complex one, which we haven't tested and which can change fast with the wavelength. The index rises by 0.0901 from 656 to 486 nm, for an Abbe number of 16.6, which doesn't count, since the crystal absorbs at or near those wavelengths.", "Sunlight (AM1.5G) offers 12.4 mA/cm² above the band gap of 2.10 eV, of which a film 500 nm thick on a mirror, with no reflection at its front, absorbs 7.5. With only the radiative loss of a perfect absorber with that gap, a film's efficiency would be 12.4%.", "The remaining notes are on the crystal's structure and ground state.", "Learned potentials relaxed some other structures of this formula and put them higher, and DFT didn't calculate them, so one may still be lower."], "on_the_method": {"known_error": "We have no test with 4f electrons held in the core, and in our tests on 54 other crystals with direct gaps over 1.2 eV, it missed the refractive index measured below the gap by 3% on average."}}, "run_times": {"this_property": ["Our DFT code, HSE06 single point with band energies (14 atoms, 3×3×3 k-mesh, bands at 1 k-point): 45 s on 16 vCPUs (AMD EPYC).", "Our DFT code, r²SCAN single point with independent-particle optics, 2 runs (14 atoms, 4×4×4 k-mesh): 19 s (1 k-point for the optics, 45 empty bands) and 3.0 min (84 empty bands) on 4 vCPUs (Intel Xeon).", "Together these used 25 vCPU-minutes."]}}